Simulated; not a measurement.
{"formula": "Y3Cu3Sb4", "space_group": "I-43d", "property": "piezoelectric response", "method": {"name": "r²SCAN, from the Berry phases and stresses of strained cells, the Born charges and the vibrations at Γ, at 0 K", "program": "dft", "known_error": "In our tests of r²SCAN on three crystals like wurtzite, d₃₃ was 2 to 20% from the measured one, and a soft crystal's coefficients, or those whose electrons' and atoms' parts largely cancel, can be much further off."}, "notes": ["The coefficients are the independent ones of one domain, in Voigt's notation, with x along a and y in the plane of a and b. e is for a held strain, and d for a free crystal. Both change sign in the inverted crystal.", "The values leave out spin–orbit coupling."], "caution": "The crystal's structure or ground state is in some doubt; see the notes after the results.", "structure": {"cell": {"a": 9.569}, "sites": [["Y", "12a", 0.375, 0, 0.25], ["Cu", "12b", 0.875, 0, 0.25], ["Sb", "16c", 0.0782, 0.0782, 0.0782]], "relaxed_in": "r²SCAN", "starting_structure": "a calculated one from the Materials Project"}, "values": {"largest_longitudinal_e_C_per_m2": 0.86, "largest_longitudinal_d_pC_per_N": 8.0, "largest_shear_d_pC_per_N": 13.8, "size_of_hydrostatic_d_pC_per_N": 0.0, "largest_longitudinal_g_mV_m_per_N": 28.5, "largest_thickness_coupling_k2_percent": 1.7, "largest_shear_thickness_coupling_k2_percent": 3.7, "largest_clamped_film_e31f_C_per_m2": 0.8, "largest_harvesting_figure_GPa": 2.3, "e_C_per_m2": {"e14": -0.74}, "d_pC_per_N": {"d14": -13.8}, "elastic_constants_GPa": {"C11": 156, "C12": 45.3, "C44": 53.8}}, "ground_state": {"method": "r²SCAN", "program": "dft", "energy_above_hull_meV_per_atom": 8, "magnetic_order": "none"}, "notes_on_the_results": {"notes": ["The longitudinal e is largest in size along [111], at −0.86 C/m². Of that, −0.10 comes from the electrons with the atoms held, and −0.76 from the atoms' shifts, to which the vibration at 149 cm⁻¹ (69% Y and 25% Sb, by kinetic energy) gives −0.48.", "A plate's most nearly longitudinal thickness vibration has a coupling k² of up to 1.7%, with the plate's normal along [111]. Along it, the static permittivity with the cell held is 30.6, and the stiffness against stretching is 154 GPa. A shear thickness vibration's k² is up to 3.7%, with the normal along [110]. Its motion is along (x, y, z) = (0.00, 0.00, 1.00), with an e of 0.74 C/m² in size and a stiffness at zero field of 53.8 GPa. The static permittivity along that normal is 30.6.", "In a film that its substrate holds in the plane, the transverse coefficient e₃₁,f, which is the charge on its faces for a stretch in the plane, is up to 0.80 C/m² in size, with the film's normal along (x, y, z) = (0.38, 0.38, 0.84). With that normal, e₃₁,f is +0.80 C/m² for a stretch along (x, y, z) = (0.71, −0.71, 0.00), against +0.09 for one across that. Of the +0.80, +0.10 comes from the electrons with the atoms held, and +0.70 from the atoms' shifts, to which the vibration at 149 cm⁻¹ (69% Y and 25% Sb, by kinetic energy) gives +0.45. The harvesting figure e₃₁,f²/ε is up to 2.3 GPa, with the normal along (x, y, z) = (0.38, 0.38, 0.84), where the film's relative permittivity is 31.2.", "In size, the largest longitudinal d is 8.0 pC/N, along [111]. The largest voltage coefficient g of a plate with electrodes on its faces, which is d over the free crystal's permittivity, both along its normal, is 28.5 mV m/N, along [111]. The largest shear coefficient of any cut is 13.8 pC/N in size, with the field along [001], and the shear in the plane normal to the field. The crystal isn't polar, so an equal pressure on all sides gives no polarisation.", "The remaining notes are on the crystal's structure and ground state.", "In r²SCAN, a gap as narrow as this crystal's is often half the real one, or less."]}, "run_times": {"this_property": ["r²SCAN DFPT Γ-point phonons, permittivity and Born charges with their ground state (20 atoms, 5×5×5 k-mesh, further k-points of its own for the field's response): 2.3 min on 16 vCPUs (AMD EPYC).", "r²SCAN single point with Berry-phase polarisation (20 atoms, 6×6×6 k-mesh): 95 s on 4 vCPUs (Intel Xeon).", "r²SCAN single point with Berry-phase polarisation, 2 runs (20 atoms, 6×6×6 k-mesh): 22 to 24 s each on 16 vCPUs (AMD EPYC).", "Together these used 56 vCPU-minutes."]}}